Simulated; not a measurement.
{"formula": "Na3RuO4", "space_group": "C2/m", "property": "Mössbauer parameters", "of": {"nucleus": "99Ru"}, "method": {"name": "r²SCAN", "program": "dft", "known_error": "In our tests its isomer shifts missed 11 measured ones by 0.06 mm/s on average, of a range of 1.9."}, "notes": ["The parameters are for atoms at rest. Velocities are for the γ ray of 89.4 keV. The coupling is eQVzz, for the excited level's tabulated quadrupole moment Q of +231 mb (Stone, IAEA, INDC(NDS)-0833, 2021). A site's number counts its element's sites in the structure's order.", "The hyperfine field rests on the calculated magnetic order, leaves out its orbital and dipolar parts, which can be as large, and isn't given as a value. In our tests on two oxides, with parallel spins, it was 0.9 and 2.9 times the measured one.", "The isomer shift is against Ru metal, from the density at the nucleus by a straight line that is fitted to the measured shifts of 11 sites. Four of those are complex ions, which we calculated in salts of our own choice. We haven't compared this nucleus's calculated couplings with measured ones.", "The gradients are those of the magnetic state, whose order, uneven filling of the orbitals or slight distortion can give a site a gradient or an asymmetry that the structure's symmetry forbids.", "The gradient at Ru depends on how its open d shell is filled, which spin–orbit coupling, left out here, can change. In our tests on four salts of Fe with nearly degenerate d orbitals, the splittings were mostly 1.6 to 3 times too large.", "Where the asymmetry is near 1, the signs and Vzz's axis say little.", "The remaining notes are on the crystal's structure and ground state.", "r²SCAN can choose the wrong magnetic order, or give one to a crystal that really has none."], "caution": "The crystal's structure or ground state is in some doubt; see the notes after the results.", "structure": {"cell": {"a": 10.983, "b": 12.753, "c": 5.664, "beta": 109.78}, "sites": [["Na", "2a", 0, 0, 0], ["Na", "2b", 0, 0.5, 0], ["Na", "4f", 0.25, 0.25, 0.5], ["Na", "4g", 0, 0.242, 0], ["Na", "4h", 0, 0.1242, 0.5], ["Na", "8j", 0.2454, 0.3748, 0.0179], ["Ru", "4h", 0, 0.3724, 0.5], ["Ru", "4i", 0.245, 0, 0.4754], ["O", "4i", 0.155, 0, 0.7027], ["O", "4i", 0.3876, 0, 0.2995], ["O", "8j", 0.1021, 0.2728, 0.7234], ["O", "8j", 0.1216, 0.3887, 0.3117], ["O", "8j", 0.1456, 0.1075, 0.2689]], "relaxed_in": "r²SCAN", "starting_structure": "a calculated one from the Materials Project"}, "values": {"sites": {"Ru1": {"isomer_shift_mm_per_s": 0.02, "quadrupole_coupling_mm_per_s": 0.22, "Vzz_1e21_V_per_m2": 2.83, "asymmetry": 0.9, "Vzz_axis": "at 44° to its shortest bond (to O)", "contact_hyperfine_field_T": null}, "Ru2": {"isomer_shift_mm_per_s": 0.02, "quadrupole_coupling_mm_per_s": -0.16, "Vzz_1e21_V_per_m2": -2.12, "asymmetry": 0.78, "Vzz_axis": "at 67° to its shortest bond (to O)", "contact_hyperfine_field_T": null}}, "mean_isomer_shift_mm_per_s": 0.02}, "ground_state": {"method": "r²SCAN", "program": "dft", "energy_above_hull_meV_per_atom": 0, "magnetic_order": "antiferromagnetic"}, "notes_on_the_results": {"notes": ["At Ru1 the calculation gives a contact hyperfine field of size 50.2 T.", "At Ru2 the calculation gives a contact hyperfine field of size 51.9 T.", "By Löwdin's projections, Ru1's d orbitals hold 6.01 electrons, and dxy + dx²−y² − (dxz + dyz)/2 − dz² is 0.00, with z along the axis of Vzz; Ru2's d orbitals hold 6.02 electrons, and dxy + dx²−y² − (dxz + dyz)/2 − dz² is 0.00, with z along the axis of Vzz. These counts move charge from anions to cations, so they compare only between sites with like neighbours, and to about 0.03 electron. A positive imbalance makes Vzz more positive, but uneven p orbitals, which aren't counted, often outweigh it.", "The remaining notes are on the crystal's structure and ground state.", "Without a U, the gap in r²SCAN of a compound with moments on an open d shell can be several times too narrow.", "The ground state leaves out spin–orbit coupling, which is strong on Ru, and can change or remove the moments, and with them the order and any gap."]}, "run_times": {"this_property": ["r²SCAN single point with electric field gradients (64 atoms, 54 k-points, spin-polarised): 1.7 min on 16 vCPUs (AMD EPYC).", "r²SCAN single point (64 atoms, 54 k-points, spin-polarised): 2.1 min on 16 vCPUs (AMD EPYC).", "Together these used 61 vCPU-minutes."]}}